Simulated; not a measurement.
{"formula": "BaPdAuIn", "space_group": "R3m", "property": "optical response and colour of a metal", "method": {"name": "r²SCAN", "program": "dft", "known_error": "In our tests on 21 metals, its reflectance near 633 nm missed the measured one by 4 percentage points in the median, but by 19 to 28 in copper, TiN and AuAl₂, and in an earlier test by 38 in VN."}, "notes": ["The spectrum is that of independent particles, without local fields or spin–orbit coupling. The free electrons' damping isn't calculated, but taken as 0.1 eV. The transitions between bands are smeared by 0.1 eV, and their lifetimes, which would smooth peaks and dips, are left out.", "A reflectance is a flat surface's at normal incidence, and the colour is that of its mirror reflection in daylight. They and ε are means over polarisations. The film is free-standing and has that mean ε, and the sunlight is AM1.5G. The sphere is far smaller than the wavelength, and a value for a range is a mean over photon energy.", "r²SCAN puts the filled d bands of Au too high, so any transitions from them begin too low, in a true metal by some tenths of an eV.", "The lowest plasmon is taken as the first energy at which ε₁ rises through zero with an ε₂ under 2, or under 5 if that zero is sharp. The strongest peak of energy loss can lie far higher."], "values": {"unscreened_plasma_energy_of_free_electrons_eV": 5.07, "least_unscreened_plasma_energy_over_polarisations_eV": 2.52, "polarisation_of_plasmon_and_onset": "across c", "lowest_plasmon_eV": 7.97, "interband_onset_eV": null, "reflectance_percent": {"450 nm": 44, "550 nm": 53, "633 nm": 61, "650 nm": 62}, "permittivity_at_633_nm": {"ε1": -6.4, "ε2": 7.1}, "interband_ε2": {"0.5 eV": 61, "0.75 eV": 24, "1 eV": 19, "1.25 eV": 17, "1.5 eV": 9.8, "2 eV": 6.4, "3 eV": 5.7, "5 eV": 4.5}, "plasmonic_quality_−ε1/ε2_at_633_nm": 0.9, "colour_CIELAB": {"L*": 78, "a*": 6, "b*": 10, "C*": 12}, "sunlight_absorbed_by_an_opaque_piece_percent": 38, "daylight_through_a_10_nm_film_percent": 53, "width_of_hyperbolic_range_eV": 0.0, "absorption_of_a_small_sphere_in_water_um2_per_um3": {"400 to 700 nm": 33, "700 to 1350 nm": 5.6}, "mean_interband_ε2_from_800_to_2500_nm": 23}, "structure": {"cell": {"a": 4.726, "c": 16.697}, "sites": [["Ba", "3a", 0, 0, 0], ["Pd", "3a", 0, 0, 0.1947], ["Au", "3a", 0, 0, 0.7993], ["In", "3a", 0, 0, 0.5096]], "relaxed_in": "r²SCAN", "starting_structure": "a calculated one from the Alexandria database"}, "ground_state": {"method": "r²SCAN", "program": "dft", "energy_above_hull_meV_per_atom": 64, "magnetic_order": "none"}, "notes_on_the_results": {"notes": ["The free electrons' plasma energy is 5.07 eV (6.0 across c and 2.5 along c). The plasmon is given for light polarised across c, where the crystal conducts best. That polarisation's ε₁ first rises through zero at 3.56 eV, but with an ε₂ of 4.8 that is too damped to count as a plasmon. With such a loss a zero counts only if its width is under a fifth of its energy, and this one's width is 3.19 eV. The lowest zero that is sharp, or has little loss, is the plasmon at 7.97 eV. By axis, the lowest plasmons are: 7.97 eV (a zero at 3.56 eV is too damped) across c and none under 8 eV (a zero at 0.71 eV is too damped) along c.", "Up to 8 eV, the mean ε₂ of the transitions between bands has local peaks of 7.3 at 2.6 eV and 6.5 at 4.2 eV. For light polarised across c, the ε₂ of the transitions between bands is already over 1 at 0.3 eV, the lowest energy that is looked at, so no onset is given. A clear window, in which it stays under 1 just above the plasmon, is looked for only where the plasmon lies under 5 eV.", "At 633 nm, by axis, ε is −11 + 6.7i across c and 1.9 + 8.0i along c. Depending on the polarisation, it reflects 75% across c and 34% along c, a contrast of 40 points by the unrounded values.", "Between 0.5 and 5 eV, a small sphere of it in water absorbs with its most prominent peak at 3.28 eV, where its cross-section for each volume is 59 μm² per μm³ and ε is −2.2 + 4.3i for the polarisation that absorbs most. By 5 eV that cross-section has risen further, to 81. The sphere's plasmon needs ε₁ near −3.5 and a small ε₂.", "From 1.51 eV to 3.55 eV, ε₁ is negative for one polarisation and positive for another, and that is the widest of several such stretches. But to count as hyperbolic it has to be larger in size than ε₂ in both, and no such range is 0.05 eV wide. Within that stretch it comes nearest at 3.28 eV, where ε is −2.2 + 4.3i across c and 2.6 + 5.0i along c."]}, "run_times": {"this_property": ["r²SCAN single point with independent-particle optics (4 atoms, 675 k-points, 72 bands, k·p interpolation between the k-points): 57 s on 4 vCPUs (AMD EPYC)."]}}